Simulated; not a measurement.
{"formula": "AlN", "space_group": "Fm-3m", "property": "quasiparticle band gap", "method": {"name": "G₀W₀ from r²SCAN, without phonons or spin–orbit coupling", "program": "dft", "known_error": "In our tests on 44 semiconductors without heavy atoms, none an oxide, G₀W₀ from r²SCAN missed the measured band gap by 0.15 eV on average, and was more often too wide."}, "notes": ["Excitons absorb light below this gap: by some tens of meV in a covalent semiconductor, by up to several tenths of an eV in an oxide, and by 1 to 4 eV where molecular ions or separate groups, such as NO₂⁻ or VO₄³⁻, hold them.", "The DFT code gives the quasiparticle levels, and our own scripts extrapolate them in plane waves and k-points and interpolate them onto a denser mesh of k-points.", "The remaining notes are on the crystal's structure and ground state.", "A real form can lie above another if it is made at high pressure or temperature. DFT can also misrank two forms, as r²SCAN puts rutile above anatase, and hcp Co above bcc."], "caution": "The crystal's structure or ground state is in some doubt; see the notes after the results.", "structure": {"cell": {"a": 4.038}, "sites": [["Al", "4a", 0, 0, 0], ["N", "4b", 0.5, 0.5, 0.5]], "relaxed_in": "r²SCAN", "starting_structure": "a calculated one from the Materials Project"}, "values": {"band_gap_eV": 6.89, "gap_type": "indirect", "valence_top_at": "Γ", "conduction_bottom_at": "X", "least_direct_gap_eV": 8.0, "least_direct_gap_at": "Γ", "numerical_error_eV": 0.07, "quasiparticle_weight_at_valence_top": 0.82, "quasiparticle_weight_at_conduction_bottom": 0.85, "gap_between_the_same_states_in_r²SCAN_eV": 5.52, "gap_between_the_same_states_with_bare_exchange_eV": 13.7}, "measured": ["Measured on AlN (hexagonal): band gap 6.2 eV (300 K, direct).", "Measured on AlN (2H, P63mc): band gap 6.2 eV (direct).", "Measured on AlN (wurtzite, P63mc): band gap 6.1 eV (single crystal, 1.7 K, optical reflectance plus estimated exciton binding energy).", "Measured on AlN (F-43m): smallest direct gap 5.93 eV (film, spectroscopic ellipsometry)."], "ground_state": {"method": "r²SCAN", "program": "dft", "energy_above_hull_meV_per_atom": 169, "band_gap_eV": 5.52, "magnetic_order": "none"}, "notes_on_the_results": {"notes": ["On 512 k-points, with the screening and the empty bands cut off at 100 eV, G₀W₀'s gap is an unconverged 6.48 eV. Extrapolating the mesh, from 128 and 512 points, changes that by 0.00 eV. Extrapolating the basis, by runs with harder PAW files and cutoffs of up to 600 eV on a coarser mesh, changes it by +0.40 eV. The numerical error is about ±0.07 eV, mostly from the basis.", "The remaining notes are on the crystal's structure and ground state.", "The crystal lies 169 meV per atom above another structure of this formula, a measured one (COD 9008860) in space group P6_3mc."]}, "run_times": {"this_property": ["G₀W₀@r²SCAN quasiparticle energies with their ground state, 6 runs (2 atoms): from 4 s (3×3×3 k-mesh, 41 bands, 100 eV screening cutoff) to 11 s (3×3×3 k-mesh, 557 bands, 600 eV screening cutoff) on 4 vCPUs (AMD EPYC), summing to 41 s.", "r²SCAN single point with band energies (2 atoms, 8×8×8 k-mesh, bands at 28 k-points): 3 s on 4 vCPUs (Intel Xeon 6975P-C).", "Together these used 2.9 vCPU-minutes."]}}